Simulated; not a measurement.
{"formula": "LaCoTeO6", "space_group": "P312", "property": "lattice thermal conductivity", "of": {"temperature_K": 600}, "method": {"name": "the phonons' Boltzmann equation with three-phonon, four-phonon and isotope scattering, and wave-like tunnelling between branches, on forces from r²SCAN+U", "program": "The DFT code, phono3py 4.13 and FourPhonon 1.3, with our own scripts for the force constants", "known_error": "In our test of r²SCAN near 300 K on 44 crystals that are bonded in three dimensions, it lay typically 13% above single crystals' measured values and 50% above polycrystals', and one in ten was off by a factor of 2."}, "notes": ["The crystal is taken as perfectly ordered, and any mixing of its elements on one kind of site, as in a solid solution, would usually lower the conductivity, and greatly if their masses differ widely.", "The conductivity is a mean over directions, for the perfect lattice as it is at 0 K, whether or not that survives to this temperature.", "The force constants were fitted to the forces in 158 randomly displaced supercells, with Born charges found by perturbation theory with r²SCAN+U.", "The strongest bonds set the cubic forces' share, which says little of a loosely held atom.", "The carriers' medians are weighted by the heat that each mode carries, and that of the free path needn't be the product of the other two. These medians follow whichever modes still carry the heat, so more scattering can raise them.", "Branches are counted from the lowest at each wavevector.", "The phonons' mesh has 1,089 wavevectors, and a listed mode's share of the heat is that of all its equivalent wavevectors together. The modes nearest Γ also stand for the longer waves that the mesh misses, so their shares, and those of the lowest frequencies, depend on the mesh.", "Tunnelling between branches is in the conductivity, and is left out of the shares of the heat and of the medians.", "Wavevectors q are in the reciprocal axes of the conventional cell.", "The values leave out spin–orbit coupling.", "The remaining notes are on the crystal's structure and ground state.", "In a compound of low-spin Fe, Co or Ni without moments, the gap in r²SCAN+U can be too wide as well as too narrow."], "values": {"conductivity_W_per_m_K": 4.7, "conductivity_by_axis_W_per_m_K": {"a": 5.0, "b": 5.0, "c": 4.0}, "isotopically_pure_conductivity_W_per_m_K": 4.7, "conductivity_in_100_nm_grains_W_per_m_K": 3.8, "conductivity_by_axis_within_one_100_nm_grain_W_per_m_K": {"a": 4.0, "b": 4.0, "c": 3.2}, "frequency_below_which_heat_is_carried_in_100_nm_grains_cm-1": {"50%": 86, "90%": 313}, "percent_of_heat_by_the_lowest_three_branches_in_100_nm_grains": 66, "lattice_thermal_diffusivity_mm2_per_s": 1.6, "isochoric_heat_capacity_MJ_per_m3_K": 2.92, "heat_carriers": {"median_free_path_nm": 12, "median_speed_km_per_s": 2.8, "median_lifetime_ps": 4.5, "percent_of_heat_capacity_that_carries_half_the_heat": 1.7}, "frequency_below_which_heat_is_carried_cm-1": {"50%": 78, "90%": 285}, "percent_of_heat_by_frequency_cm-1": {"0 to 50": 26, "50 to 100": 42, "100 to 150": 11, "150 to 200": 6, "200 to 250": 4, "250 to 300": 3, "300 to 350": 5, "over 350": 4}, "percent_of_heat_by_branch": {"1": 20, "2": 25, "3": 28, "4": 3, "5": 3, "6": 5, "7 to 27": 17}, "modes_that_carry_the_most_heat": [{"branch": 3, "at": "q = (1/11, 0, 0)", "equivalent_wavevectors": 6, "frequency_cm-1": 46, "speed_km_per_s": 6.5, "lifetime_ps": 25, "percent_of_heat": 8.2}, {"branch": 3, "at": "q = (1/11, 0, 1/9)", "equivalent_wavevectors": 12, "frequency_cm-1": 60, "speed_km_per_s": 5.9, "lifetime_ps": 7.9, "percent_of_heat": 3.9}, {"branch": 2, "at": "q = (1/11, 0, 1/9)", "equivalent_wavevectors": 12, "frequency_cm-1": 33, "speed_km_per_s": 3.7, "lifetime_ps": 19, "percent_of_heat": 3.7}, {"branch": 3, "at": "q = (0, 0, 1/9)", "equivalent_wavevectors": 2, "frequency_cm-1": 41, "speed_km_per_s": 5.7, "lifetime_ps": 26, "percent_of_heat": 2.5}, {"branch": 1, "at": "q = (1/11, 0, 1/9)", "equivalent_wavevectors": 12, "frequency_cm-1": 30, "speed_km_per_s": 3.5, "lifetime_ps": 14, "percent_of_heat": 2.3}, {"branch": 3, "at": "q = (1/11, 1/11, 0)", "equivalent_wavevectors": 6, "frequency_cm-1": 78, "speed_km_per_s": 6.0, "lifetime_ps": 9.1, "percent_of_heat": 1.9}, {"branch": 2, "at": "q = (1/11, 0, 0)", "equivalent_wavevectors": 6, "frequency_cm-1": 27, "speed_km_per_s": 3.9, "lifetime_ps": 16, "percent_of_heat": 1.9}, {"branch": 3, "at": "q = (2/11, 0, 0)", "equivalent_wavevectors": 6, "frequency_cm-1": 88, "speed_km_per_s": 5.4, "lifetime_ps": 7.8, "percent_of_heat": 1.3}], "heat_capacity_weighted_anharmonic_linewidth_percent_of_frequency": 1.9, "cubic_forces_at_classical_thermal_displacements_percent_of_harmonic": 19, "four_phonon_percent_of_heat_carrying_phonons_scattering": 9, "tunnelling_percent_of_conductivity": 7}, "structure": {"cell": {"a": 5.055, "c": 5.265}, "sites": [["La", "1a", 0, 0, 0], ["Co", "1d", "1/3", "2/3", 0.5], ["Te", "1f", "2/3", "1/3", 0.5], ["O", "6l", 0.0017, 0.3734, 0.7042]], "relaxed_in": "r²SCAN+U (U = 2.3 eV on Co)", "starting_structure": "a calculated one from the Alexandria database"}, "ground_state": {"method": "r²SCAN+U", "program": "dft", "energy_above_hull_meV_per_atom": 0, "magnetic_order": "none"}, "notes_on_the_results": {"notes": ["The conductivity would be 9% higher without four-phonon scattering, and 1% higher in the relaxation-time approximation.", "Our own correction for the longest sound waves, which phono3py's mesh samples poorly, gives 10% of the conductivity.", "The grains' walls are taken to scatter every phonon. The conductivity in grains includes 0.31 W/(m K) of tunnelling, which was calculated again with the walls' scattering added to the modes' widths. The values by axis within one grain include tunnelling.", "Tunnelling isn't calculated again for the mean values without four-phonon scattering and with one isotope of each element, but is held at 0.30 W/(m K).", "By the fitted force constants, the lowest optical mode at Γ is 119 cm⁻¹, moving the atoms mostly perpendicular to c, with 66% of its kinetic energy on La, 14% on O and 14% on Te; and the lowest mode of the waves that double the cell, at L, is 44 cm⁻¹, moving the atoms mostly perpendicular to c, with 53% of its kinetic energy on La, 20% on Te and 19% on O. A mode can be low because its atoms are heavy, so these shares needn't show which atom is held most loosely.", "A separate calculation of its harmonic spectrum, by frozen waves, found no imaginary mode at its own wavevectors."]}, "run_times": {"this_property": ["Drawing of randomly displaced supercells: 2 s on 4 vCPUs (AMD EPYC).", "r²SCAN+U single point, 160 runs: from 7 s (27 atoms, 12 k-points) to 29 s (36 atoms, 12 k-points) on 4 vCPUs (AMD EPYC), summing to 48 min.", "r²SCAN+U single point, 2 runs (45 atoms, 12 k-points): 10 to 13 s each on 16 vCPUs (AMD EPYC).", "r²SCAN+U DFPT permittivity and Born charges with their ground state (9 atoms, 96 k-points, further k-points of its own for the field's response): 29 s on 4 vCPUs (AMD EPYC).", "phono3py and FourPhonon, phonon Boltzmann transport with three-phonon scattering and randomly sampled four-phonon processes, after a fit of force constants to given forces (9 atoms, 1,089 three-phonon q-points): 4.1 min on 16 vCPUs (Intel Xeon).", "Together these used 4.4 vCPU-hours."]}}